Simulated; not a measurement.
{"material": "amorphous SiO₂/largely crystalline HfO₂ with an oxide layer of 50% Gd and 50% Ti", "family": "dipole layers between amorphous silica and largely crystalline hafnia", "design": {"dopant": "Gd", "codopant": "Ti", "share": 50}, "added_cations_1e14_per_cm2": {"Gd": 3.63, "Ti": 3.63}, "method": "Learned potentials made this structure. NEP89 quenched the two films, and PET-MAD relaxed them, and then, with every mass set to 25 u, melted the middle of the stack at 5000 K, held it at 3200 K for 4.5 ps, cooled it to 1400 K in 9 ps and then to 100 K, and relaxed it. r²SCAN in VASP at 420 eV (PAW, Γ point, dipole correction) then relaxed it for up to 12 steps, towards 0.12 eV/Å. Atoms tagged 0 stayed where the potentials put them, and those tagged 2 moved as one body. A threshold shift is the vacuum step of a blank, which is the same stack with a layer of HfO₂, less this stack's. The learned potential is poor for open 4f shells, so it melted Y in place of Gd, and only the DFT relaxation tells the two apart. There Gd is trivalent, with its 4f electrons held in the core, so their levels are left out of the gap. Our DFT code has no PAW file of Eu, Gd or Yb with 4f in the core, so VASP calculated these cells. The undoped ones are our DFT code's.", "check_against_measurements": "This method missed its check: for six elements, differences between mean shifts were 0.32 V off, where 0.25 was allowed and predicting no change gives 0.44. That supports a large change's direction, and not its size. The other quantities are unchecked. Measured with Gd alone, in other stacks: about −0.35 V from a cap of unknown dose, though +0.11 V without the gate's silicon overlayer (Caraveo-Frescas et al., Applied Physics Letters, 2012). Measured with Ti alone, in other stacks: about +0.25 V for 1 nm of its oxide (Maeng et al., Applied Physics Letters 96, 082905, 2010).", "limits": "There is no silicon channel, gate metal or fixed charge, and the layer was put at the interface by hand. The potentials have no explicit long-range electrostatics. PET-MAD's energies favour large dipoles more than r²SCAN's do, so it probably exaggerates differences between layers. The slab's free faces can set its gap. The melt's height is fixed by an assumed volume for each oxide, which the added thickness mostly repeats.", "note": "This is one small glass. Its step scatters from glass to glass by 0.6 to 1.2 V, depending on the layer, so only the mean of many is a prediction. A state's shares are of its weight inside VASP's PAW spheres, and another division would give other shares.", "zero_of_the_shifts": "The blank only adds HfO₂ to HfO₂, which should shift nothing, yet its vacuum step lies 0.26 ± 0.05 V from that of the stack with no layer, for an unknown cause. So the zero of these shifts is unsure by about that much, and those from the blank were mostly more negative than the measured ones.", "threshold_shift_of_all_cells_V": {"mean": -0.309, "standard_error": 0.072, "cells": 126, "mean_from_the_stack_with_no_layer": -0.04}, "r2SCAN": {"vacuum_step_hafnia_less_silica_eV": -1.132, "slab_gap_eV": 2.816, "highest_filled_state_shares": {"O": 0.91, "Si": 0.0, "Hf": 0.08, "Gd": 0.0, "Ti": 0.0}, "lowest_empty_state_shares": {"O": 0.1, "Si": 0.01, "Hf": 0.01, "Gd": 0.01, "Ti": 0.87}, "threshold_shift_V": 0.03, "largest_force_left_eV_per_angstrom": 1.437, "dopants": {"Gd": {"effective_coordination_number": 4.79, "oxygen_bond_angstrom": 2.293, "share_of_its_oxygens_on_Si": 0.58, "share_of_its_oxygens_on_Hf": 0.42}, "Ti": {"effective_coordination_number": 4.5, "oxygen_bond_angstrom": 1.887, "share_of_its_oxygens_on_Si": 0.37, "share_of_its_oxygens_on_Hf": 0.58}}, "Si_O_Si_bridges": 38, "oxygens_on_one_Si": 20, "O_O_bonds": 0}, "structure_from_the_learned_potentials": {"cell_angstrom": [10.5, 10.5, 29.0], "elements": "O Si O Si O O Si Si O Si O Si O O O O Si O O O O Si Si O O O Si O O O O O Si O O O O Si O O O O Si O O Si Si Si O O O Si O O Si O O O O O O Si Si O O O O O Si Si Si Si O O O O O Hf O Hf O Hf O O O O Hf O O O Hf O O O Hf Hf O O O O O Hf O O O Hf O O O O O Hf Hf Hf Hf Hf Hf O O Hf O O O O Hf Hf O Hf O O Hf O Hf O O O O Hf Hf Hf O O O O Gd O O O O Ti O Gd O Gd O O Gd O O Ti O O Ti O O Ti", "tags": "1100011110000011101010000110011010101000100101000000110010011111111111001212111211112212122112111112212212221221121221222122121222221111221212111111111111111111111111", "positions_angstrom": [[1.977, 8.557, 13.65], [6.444, 3.574, 10.811], [5.775, 4.204, 5.473], [0.482, 7.724, 6.116], [7.397, 4.171, 7.483], [2.723, 3.688, 9.935], [5.642, 10.157, 10.961], [5.324, 9.406, 18.937], [7.528, 3.258, 11.966], [7.151, 4.893, 6.036], [1.87, 5.605, 8.351], [2.647, 4.184, 8.362], [4.549, 8.046, 6.374], [10.038, 4.964, 7.348], [6.764, 2.62, 9.544], [6.731, 5.1, 10.305], [6.401, 6.55, 9.702], [0.224, 9.252, 5.572], [7.672, 7.56, 9.521], [6.677, 8.81, 7.487], [5.792, 0.965, 11.879], [1.114, 0.074, 6.024], [10.056, 5.0, 5.716], [2.691, 8.866, 8.277], [0.391, 0.531, 7.392], [1.097, 6.654, 11.941], [3.284, 3.417, 11.574], [0.072, 7.45, 7.692], [1.223, 1.496, 5.243], [10.184, 5.887, 9.834], [10.229, 9.843, 14.847], [8.544, 4.627, 5.212], [2.813, 9.663, 9.696], [0.797, 4.043, 5.236], [2.174, 5.038, 16.284], [3.434, 2.932, 5.527], [6.921, 10.001, 9.992], [5.918, 7.465, 7.005], [4.088, 4.281, 7.626], [10.306, 6.548, 5.234], [3.648, 7.095, 12.563], [8.363, 1.619, 7.578], [0.286, 5.98, 8.372], [2.344, 2.112, 11.956], [2.669, 10.062, 6.078], [8.227, 2.833, 13.375], [9.507, 0.617, 8.2], [7.537, 9.067, 8.832], [5.611, 6.534, 8.297], [2.092, 7.518, 6.064], [8.942, 9.605, 8.305], [4.738, 3.371, 6.43], [6.891, 9.842, 14.872], [9.697, 1.216, 9.664], [7.131, 2.637, 7.967], [1.788, 3.089, 7.49], [6.21, 6.603, 12.998], [5.706, 2.26, 7.2], [6.842, 6.506, 6.068], [7.326, 1.648, 14.093], [4.382, 9.953, 10.02], [9.767, 8.39, 15.459], [5.161, 7.494, 12.217], [5.306, 7.271, 10.639], [0.34, 4.08, 11.565], [2.266, 8.759, 10.952], [6.059, 8.996, 17.572], [2.068, 0.536, 9.599], [2.2, 7.783, 12.236], [10.425, 5.661, 11.422], [1.808, 2.898, 5.852], [3.081, 8.616, 6.712], [9.115, 2.839, 19.606], [2.047, 9.045, 23.784], [1.901, 2.796, 19.738], [5.547, 9.043, 23.78], [8.105, 8.437, 19.412], [0.467, 6.711, 19.615], [4.236, 0.597, 14.313], [3.798, 2.645, 23.346], [10.424, 5.833, 17.942], [3.546, 1.686, 19.496], [7.237, 3.306, 17.829], [9.944, 3.762, 16.7], [3.8, 4.115, 21.955], [7.299, 4.114, 21.964], [3.054, 3.189, 16.071], [2.056, 6.602, 23.729], [5.36, 2.442, 19.497], [0.297, 4.118, 21.968], [7.297, 2.641, 23.351], [9.792, 2.363, 13.363], [4.9, 3.564, 15.712], [9.047, 6.601, 23.736], [3.851, 6.351, 19.5], [0.314, 1.644, 19.711], [2.463, 7.603, 18.543], [5.543, 9.125, 12.33], [5.581, 5.445, 20.183], [2.051, 3.794, 23.776], [7.301, 1.389, 21.765], [7.225, 1.72, 19.446], [3.806, 6.643, 21.77], [0.29, 1.392, 21.77], [9.077, 0.301, 20.15], [5.55, 5.232, 22.252], [0.295, 9.363, 21.97], [7.3, 6.641, 21.774], [0.373, 4.824, 14.288], [3.796, 9.363, 21.964], [9.045, 3.792, 23.784], [8.91, 4.388, 18.342], [6.497, 8.134, 15.868], [3.799, 7.894, 23.357], [1.879, 9.574, 18.3], [0.297, 7.897, 23.364], [9.047, 5.233, 22.26], [1.927, 0.213, 20.095], [5.548, 1.349, 23.716], [7.297, 7.893, 23.36], [3.796, 1.388, 21.764], [9.07, 5.681, 20.104], [7.299, 9.361, 21.966], [5.549, 6.599, 23.73], [7.876, 5.968, 13.764], [0.296, 2.645, 23.354], [7.916, 0.628, 17.867], [5.548, 10.477, 22.247], [0.299, 6.644, 21.778], [9.045, 9.044, 23.788], [2.046, 10.48, 22.253], [5.545, 3.791, 23.777], [7.119, 6.78, 19.745], [4.481, 5.611, 17.751], [3.884, 10.127, 18.679], [4.704, 7.99, 15.247], [2.046, 1.353, 23.721], [9.046, 10.481, 22.254], [6.018, 4.7, 16.892], [2.05, 5.234, 22.254], [0.187, 8.606, 19.048], [9.043, 1.35, 23.727], [2.221, 9.448, 16.33], [7.471, 5.842, 18.048], [8.533, 0.6, 15.725], [2.063, 5.578, 20.13], [8.042, 4.104, 14.364], [4.891, 3.485, 11.348], [0.247, 0.444, 18.045], [0.381, 5.217, 16.126], [8.544, 7.652, 14.65], [2.017, 0.083, 14.492], [1.816, 2.348, 14.73], [2.747, 7.419, 15.641], [8.885, 8.944, 16.75], [6.708, 6.078, 15.62], [0.938, 2.132, 10.229], [5.24, 7.935, 19.681], [6.018, 10.464, 19.964], [9.082, 9.686, 18.622], [9.078, 5.99, 12.216], [3.082, 1.954, 17.53], [1.038, 3.488, 13.31], [0.38, 7.226, 15.735], [2.732, 4.357, 12.774], [5.825, 0.393, 13.676]]}, "structure_after_r2SCAN": {"cell_angstrom": [10.5, 10.5, 29.0], "elements": "O Si O Si O O Si Si O Si O Si O O O O Si O O O O Si Si O O O Si O O O O O Si O O O O Si O O O O Si O O Si Si Si O O O Si O O Si O O O O O O Si Si O O O O O Si Si Si Si O O O O O Hf O Hf O Hf O O O O Hf O O O Hf O O O Hf Hf O O O O O Hf O O O Hf O O O O O Hf Hf Hf Hf Hf Hf O O Hf O O O O Hf Hf O Hf O O Hf O Hf O O O O Hf Hf Hf O O O O Gd O O O O Ti O Gd O Gd O O Gd O O Ti O O Ti O O Ti", "tags": "1100011110000011101010000110011010101000100101000000110010011111111111001212111211112212122112111112212212221221121221222122121222221111221212111111111111111111111111", "positions_angstrom": [[2.159, 8.785, 13.521], [6.514, 3.638, 10.781], [5.775, 4.204, 5.473], [0.482, 7.724, 6.116], [7.397, 4.171, 7.483], [2.756, 3.671, 9.938], [5.649, 10.289, 10.955], [5.695, 10.089, 18.726], [7.628, 3.423, 11.93], [7.151, 4.893, 6.036], [1.87, 5.605, 8.351], [2.647, 4.184, 8.362], [4.549, 8.046, 6.374], [10.038, 4.964, 7.348], [6.811, 2.628, 9.556], [6.781, 5.136, 10.25], [6.353, 6.575, 9.717], [0.224, 9.252, 5.572], [7.617, 7.596, 9.577], [6.677, 8.81, 7.487], [5.907, 1.048, 11.984], [1.114, 0.074, 6.024], [10.056, 5.0, 5.716], [2.691, 8.866, 8.277], [0.391, 0.531, 7.392], [1.304, 6.71, 11.855], [3.375, 3.362, 11.558], [0.072, 7.45, 7.692], [1.223, 1.496, 5.243], [10.221, 5.896, 9.836], [10.601, 10.27, 14.597], [8.544, 4.627, 5.212], [2.896, 9.688, 9.677], [0.797, 4.043, 5.236], [2.576, 5.174, 15.874], [3.434, 2.932, 5.527], [6.914, 10.046, 9.975], [5.918, 7.465, 7.005], [4.088, 4.281, 7.626], [10.306, 6.548, 5.234], [3.789, 7.106, 12.82], [8.363, 1.619, 7.578], [0.286, 5.98, 8.372], [2.568, 1.976, 11.925], [2.669, 10.062, 6.078], [8.269, 3.307, 13.389], [9.507, 0.617, 8.2], [7.537, 9.067, 8.832], [5.611, 6.534, 8.297], [2.092, 7.518, 6.064], [8.942, 9.605, 8.305], [4.738, 3.371, 6.43], [7.278, 10.418, 14.636], [9.685, 1.243, 9.657], [7.131, 2.637, 7.967], [1.788, 3.089, 7.49], [6.462, 6.891, 12.832], [5.706, 2.26, 7.2], [6.842, 6.506, 6.068], [7.282, 2.293, 14.233], [4.398, 10.302, 9.931], [10.121, 8.853, 15.3], [5.205, 7.582, 12.172], [5.158, 7.178, 10.618], [0.384, 4.178, 11.627], [2.669, 8.648, 10.906], [6.414, 9.708, 17.338], [1.879, 0.378, 9.708], [2.394, 7.823, 12.248], [10.547, 5.781, 11.415], [1.808, 2.898, 5.852], [3.081, 8.616, 6.712], [9.499, 3.514, 19.409], [2.444, 9.756, 23.546], [2.295, 3.442, 19.439], [5.944, 9.754, 23.542], [8.396, 9.153, 19.188], [0.904, 7.376, 19.392], [4.421, 1.663, 14.557], [4.194, 3.357, 23.108], [10.984, 6.286, 17.827], [3.924, 2.323, 19.249], [7.557, 4.031, 17.746], [10.197, 4.31, 16.555], [4.197, 4.826, 21.718], [7.696, 4.825, 21.727], [3.607, 3.292, 15.528], [2.452, 7.314, 23.491], [5.709, 3.117, 19.274], [0.693, 4.829, 21.73], [7.693, 3.352, 23.113], [9.751, 2.634, 13.567], [5.318, 4.258, 15.579], [9.443, 7.312, 23.498], [4.228, 7.081, 19.319], [0.7, 2.319, 19.47], [2.783, 8.318, 18.517], [5.395, 9.197, 12.158], [5.962, 6.131, 19.908], [2.447, 4.505, 23.538], [7.698, 2.1, 21.527], [7.596, 2.427, 19.212], [4.202, 7.355, 21.532], [0.686, 2.103, 21.532], [9.491, 0.968, 19.93], [5.946, 5.944, 22.015], [0.691, 10.075, 21.733], [7.697, 7.353, 21.536], [0.463, 5.245, 14.165], [4.192, 10.075, 21.726], [9.442, 4.504, 23.546], [9.268, 5.073, 18.172], [6.86, 8.768, 15.697], [4.195, 8.606, 23.119], [2.225, 10.243, 18.054], [0.694, 8.608, 23.126], [9.444, 5.945, 22.022], [2.283, 0.885, 19.861], [5.945, 2.061, 23.478], [7.694, 8.605, 23.122], [4.193, 2.1, 21.527], [9.439, 6.398, 19.878], [7.696, 10.072, 21.728], [5.945, 7.311, 23.492], [8.109, 6.476, 13.711], [0.692, 3.357, 23.116], [8.308, 1.313, 17.647], [5.945, 11.188, 22.009], [0.696, 7.356, 21.541], [9.442, 9.756, 23.55], [2.442, 11.192, 22.015], [5.941, 4.503, 23.539], [7.515, 7.463, 19.519], [4.738, 6.54, 17.436], [4.233, 10.756, 18.474], [5.072, 8.784, 15.002], [2.442, 2.065, 23.483], [9.442, 11.192, 22.016], [6.27, 5.398, 16.822], [2.447, 5.945, 22.016], [0.516, 9.233, 18.735], [9.44, 2.062, 23.489], [2.567, 9.904, 16.119], [7.87, 6.562, 17.8], [9.035, 1.225, 15.504], [2.481, 6.243, 19.942], [8.175, 4.628, 14.273], [4.974, 3.505, 11.328], [0.626, 1.112, 17.802], [0.835, 5.623, 16.003], [8.848, 8.171, 14.506], [2.294, 0.438, 14.162], [1.773, 2.583, 14.681], [3.243, 7.84, 15.534], [9.244, 9.548, 16.539], [6.915, 6.717, 15.474], [0.942, 2.127, 10.276], [5.641, 8.626, 19.472], [6.377, 11.169, 19.741], [9.445, 10.347, 18.407], [9.228, 6.293, 12.146], [3.54, 2.508, 17.262], [1.058, 3.772, 13.411], [0.701, 7.662, 15.61], [2.848, 4.306, 12.776], [6.003, 1.028, 13.833]]}, "run_times": ["melt and quench of 2 cells with the learned potential PET-MAD, 64 runs (166 atoms): 3,699 to 5,642 s each on 4 vCPUs (AMD EPYC).", "r²SCAN relaxation in VASP, 128 runs (166 atoms): 1,316 to 18,866 s each on 16 vCPUs (AMD EPYC, Intel Xeon).", "HSE06 single point in VASP, 4 runs (166 atoms): 1,279 to 2,992 s each on 16 vCPUs (AMD EPYC, Intel Xeon)."]}